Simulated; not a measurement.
{"material": "amorphous Ti₄₄Si₃₃Ta₂₃ oxide", "family": "optical oxide films and glasses", "design": {"base": "Ti", "second": "Si", "second_percent": 33, "third": "Ta", "third_percent": 23, "fourth": null, "fourth_percent": 0}, "nominal_atomic_percent": {"O": 67.9, "Si": 10.59, "Ta": 7.38, "Ti": 14.13}, "method": "The learned potential PET-MAD-S 1.6 cooled 6 melts of about 100 atoms (starting temperature 3600 to 4300 K) at 80 to 94 K/ps, with its pressure corrected to DFT's, to 45% of their starting temperature, and then to 300 K in a few ps. r²SCAN+rVV10 then relaxed each glass's atoms and volume at 0 K. Springs kept the hot anions from pairing. So fast a quench leaves more disorder than a real glass has, and the composition may really crystallise or unmix. VASP then calculated the cells in r²SCAN+rVV10 at one k-point, without spin. A learned potential proposes how the ions follow a strain or a field, and directions in which it slides are pinned. That can leave one cell's modulus a fifth too high. The moduli are Voigt's averages, an upper bound. Neighbours are counted within 1.32 times the cation's usual distance to its three nearest anions, and their means are over the cations. The mean bond length averages each kind of bond's median. The formation energy is from the elements' crystals and molecules, with no correction. The electrons' responses are plain r²SCAN's. The spectrum is of independent electrons on a finer mesh, with the empty bands raised by HSE06's shift. Tauc's line is fitted where α is 30,000 to 200,000 per cm, and no gap is given where it ends well below the cells' lowest transitions. The index is at 633 nm, from ε∞ in a finite field, with that spectrum's dispersion.", "check_against_measurements": {"summary": "Against measurements on dense films and bulk glasses of oxides and oxynitrides, this method's mean error, and its root-mean-square error in a change, were: density 1% low and 5% (45 cases); Young's modulus 18% low and 21% (29 cases); index 1% high and 3% (34 cases); dielectric constant κ 3% low and 37% (76 cases); Tauc gap 13% low and 23% (31 cases, and 1 with no value). Over amorphous materials of all sorts, they were 1% high and 2% for 50 bond lengths, and 1% high and 13% for 53 coordination numbers. No formation energy or thermal conductivity was compared.", "properties": {"density": {"bar": "met", "least_change_taken_as_resolved": "12%"}, "Young's modulus": {"bar": "missed, with an error in a change of 21% (23% among films), against a bar of 11% and 64% for predicting no change", "least_change_taken_as_resolved": "26%"}, "refractive index": {"bar": "missed, with an error in a change of 4.1% among films, against a bar of 3.5% and 19% for predicting no change", "least_change_taken_as_resolved": "7%"}, "dielectric constant κ": {"bar": "missed, with an error in a change of 37% (45% among films), against a bar of 15% and 90% for predicting no change", "least_change_taken_as_resolved": "57%"}, "Tauc gap": {"bar": "missed, with an error in a change of 23%, against a bar of 9% and 39% for predicting no change", "least_change_taken_as_resolved": "26%"}, "mean bond length": {"bar": "missed, with an error in a change of 2.7% among films, against a bar of 2% and 22% for predicting no change", "least_change_taken_as_resolved": "4%"}, "mean coordination number": {"bar": "missed, with an error in a change of 13% (15% among films), against a bar of 10% and 69% for predicting no change", "least_change_taken_as_resolved": "17%"}}}, "density_g_per_cm3": {"mean": 4.222, "standard_error": 0.069, "cells": 6}, "youngs_modulus_gpa": {"mean": 79.04, "standard_error": 3.222, "cells": 5}, "refractive_index": {"mean": 1.953, "standard_error": 0.018, "cells": 4}, "static_dielectric_constant": {"mean": 11.987, "standard_error": 0.542, "cells": 4}, "tauc_gap_ev": {"mean": 4.539, "standard_error": 0.05, "cells": 4}, "mean_coordination": {"mean": 4.788, "standard_error": 0.046, "cells": 6}, "mean_bond_length_angstrom": {"mean": 1.824, "standard_error": 0.006, "cells": 6}, "formation_energy_ev_per_atom": {"mean": -3.086, "standard_error": 0.004, "cells": 6}, "neighbours": {"O": {"Si": {"number": 0.63, "median_distance_angstrom": 1.624}, "Ta": {"number": 0.605, "median_distance_angstrom": 1.944}, "Ti": {"number": 1.029, "median_distance_angstrom": 1.875}}, "Si": {"O": {"number": 4.016, "median_distance_angstrom": 1.624}}, "Ta": {"O": {"number": 5.614, "median_distance_angstrom": 1.944}}, "Ti": {"O": {"number": 4.941, "median_distance_angstrom": 1.875}}}, "spectrum": {"note": "Near and below the gap it includes the defect states that so fast a quench leaves.", "photon_energy_ev": [3.5, 4.0, 4.5, 5.0, 5.5, 6.0, 6.5, 7.0, 7.5], "epsilon_2": [0.0, 0.0, 0.013, 0.668, 2.496, 3.617, 4.016, 3.998, 3.842]}, "notes_on_the_results": {"remarks": ["Cell 5 gave no elastic constants. They came out unstable, which this method's noise can cause.", "HSE06's highest filled and lowest empty levels at Γ, which may be a defect's, lie 4.44, 4.69, 4.46, 4.64 eV apart in the cells. It puts the six levels on each side of the gap 1.22 eV further apart, on average, than r²SCAN does.", "Tauc's line is fitted to the cells' mean r²SCAN spectrum of independent electrons, raised by that much, where α is 30,000 to 200,000 cm⁻¹. α first reaches 10,000 cm⁻¹ at 4.70 eV and 100,000 cm⁻¹ at 5.10 eV.", "The cells' own indices are 1.973, 1.907, 1.987, 1.944, and those cells' mean density is 4.194 g/cm³."]}, "run_times": ["melt and quench on the learned potential PET-MAD-S 1.6, 5 runs (96 to 103 atoms): 7,433 to 8,847 s each on 4 vCPUs (AMD EPYC).", "r²SCAN+rVV10 relaxation in VASP, 6 runs (96 to 103 atoms): 530 to 3,626 s each on 16 vCPUs (AMD EPYC, Intel Xeon).", "r²SCAN response to a field in VASP, 4 runs (99 to 103 atoms): 1,497 to 1,653 s each on 16 vCPUs (AMD EPYC, Intel Xeon).", "r²SCAN+rVV10 force constants in VASP, 4 runs (99 to 103 atoms): 579 to 944 s each on 16 vCPUs (AMD EPYC, Intel Xeon).", "r²SCAN+rVV10 elastic constants in VASP, 5 runs (96 to 103 atoms): 806 to 1,267 s each on 16 vCPUs (AMD EPYC, Intel Xeon).", "HSE06 levels in VASP, 4 runs (99 to 103 atoms): 146 to 345 s each on 16 vCPUs (AMD EPYC, Intel Xeon).", "r²SCAN optical spectrum in VASP, 4 runs (99 to 103 atoms): 466 to 949 s each on 16 vCPUs (AMD EPYC, Intel Xeon).", "melt and quench on the learned potential PET-MAD-S 1.6 (with VASP's single points, to correct its pressure) (100 atoms): 5,406 s on 4 vCPUs (AMD EPYC).", "r²SCAN response to a field in VASP (again, by damped steps, as the Born charges had missed their sum rule) (100 atoms): 1,855 s on 16 vCPUs (Intel Xeon).", "r²SCAN+rVV10 elastic constants in VASP, with no result: 998 s on 16 vCPUs (AMD EPYC)."]}